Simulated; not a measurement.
{"formula": "AgCuF4", "space_group": "C2/c", "property": "spin–orbit splittings at the band edges", "method": {"name": "r²SCAN with spin–orbit coupling", "program": "dft", "known_error": "In our tests on 11 semiconductors with no atom heavier than tellurium, r²SCAN's split-off energies were typically 5% under the measured ones (in Carrier and Wei, arXiv:cond-mat/0403409), while its gaps are usually too narrow, and its spin splittings have had only one test against measurement (Sakano et al., arXiv:1205.3005)."}, "notes": ["The bands, and so the gap, were made self-consistent with spin–orbit coupling, with no atom moved.", "The crystal has an inversion, which with time reversal keeps every level twofold, so no band's spins are split.", "Coordinates of k are in the reciprocal axes of the conventional cell."], "caution": "The crystal's structure or ground state is in some doubt; see the notes after the results.", "values": {"r²SCAN_gap_without_the_coupling_eV": 0.41, "r²SCAN_gap_with_the_coupling_eV": 0.4, "valence_top_at": "near k = (0.04, 0.87, −0.46)", "conduction_bottom_at": "Γ", "valence_spin_splitting_meV": 0, "valence_spin_splitting_coefficient_α_eV_Å": 0, "conduction_spin_splitting_meV": 0, "conduction_spin_splitting_coefficient_α_eV_Å": 0}, "structure": {"cell": {"a": 6.941, "b": 10.234, "c": 5.447, "beta": 128.62}, "sites": [["Ag", "4e", 0, 0.1324, 0.25], ["Cu", "4e", 0, 0.61, 0.25], ["F", "8f", 0.1533, 0.2689, 0.6886], ["F", "8f", 0.2112, 0.4896, 0.2959]], "relaxed_in": "r²SCAN", "starting_structure": "a calculated one from the Alexandria database"}, "ground_state": {"method": "r²SCAN", "program": "dft", "energy_above_hull_meV_per_atom": 76, "magnetic_order": "none"}, "notes_on_the_results": {"notes": ["Without the coupling, neither edge is a threefold level that lies clear of the other bands, so no split-off energy is given.", "The remaining notes are on the crystal's structure and ground state.", "Another structure of this formula, one built by analogy with a form of AgAuF₄, in space group I4/mcm, lies 28 meV per atom below the crystal.", "In r²SCAN, a gap as narrow as this crystal's is often half the real one, or less."]}, "run_times": {"this_property": ["r²SCAN+SOC single point with band energies (12 atoms, 90 k-points, with a search for the band edges over many further k-points): 24 s on 16 vCPUs (AMD EPYC)."]}}